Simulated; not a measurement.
{"material": "Au₃In on GaAs(001)", "family": "metallic compounds on III–V and II–VI semiconductors", "design": {"semiconductor": "GaAs", "face": "(001)", "contact": "Au3In"}, "name": "Au₃In on GaAs(001)", "semiconductor": "GaAs", "semiconductor_face": "(001)", "contact": "Au3In", "contact_structure": "relaxed from COD 1510500", "contact_space_group": "Pmmn", "spin": "none, so any magnetic order is left out", "terminating_element": null, "segregated_element": null, "method": "Periodic cells of alternating semiconductor and contact, each with two interfaces and its own orientation of the contact, which takes the strain. The learned potential PET-MAD chose each cell's endings and arrangement. Our DFT code then relaxed all but the semiconductor's middle in r²SCAN (PAW, 480 eV). A barrier joins r²SCAN's Fermi level to the bulk's HSE06 band edges through the electrostatic potential in that middle, with spin–orbit coupling in the valence edge. It and the interface energy are means of the cell's two interfaces. The interface energy is against the bulk semiconductor and the strained contact, whose strain energy is the learned potential's, at the chemical potentials given, which are in the middle of any range that is left free, and against the pure element for any added atoms. That with no reservoir has each cell at the potentials that favour it least, of those that the two crystals allow. A relaxation has settled once its forces are under 0.12 eV/Å and the next step promises under 0.03 eV, or once they are under 0.35 eV/Å and two steps have gained under 0.03 eV.", "check_against_measurements": {"summary": "This method failed its comparison with measurements on such contacts. Against 47 published barriers of cleanly laid contacts on III–V crystals, nearly all pure metals and two on an antimony-covered face, it was 0.30 eV off (root mean square), and 0.19 eV too low on average. The difference between two contacts on one crystal was 0.22 eV off, which is worse than the 0.17 eV of predicting none, though the difference between two semiconductors under one metal did beat that. These compounds, the ordered alloys and interface energies are unchecked. So these values are this method's, and aren't known to be a real contact's.", "properties": {}}, "notes": ["arsenic's chemical potential is against its layers as r²SCAN relaxed them, which lie much further apart than in grey arsenic", "every interface is clean and at 0 K; the search lets the outer 3 to 4 Å of each crystal mix, which for a reactive metal can take up most or all of the contact, as that may be only 11 Å thick", "the search is short and can miss the lowest arrangement, and the barriers have no image lowering or band bending", "the k-mesh is shifted to leave out the zone's centre, so states at a band's very edge aren't sampled; a negative barrier means that the Fermi level lies in the band, and its size is rough", "VASP supplied the band edges' small steps from the k-mesh to the true extrema, and the spin–orbit shift"], "electron_barrier_eV": 0.81, "hole_barrier_eV": 0.41, "hse06_band_gap_eV": 1.23, "interface_energy_J_per_m2": 0.48, "interface_energy_with_no_reservoir_J_per_m2": 0.69, "values_are": "means over the cells", "cells_without_a_result": 0, "barrier_standard_error_eV": 0.08, "barrier_standard_error_is": "from the 0.14 eV by which such a contact's cells usually scatter", "chemical_potentials_against_the_elements_eV": {"Ga": -0.45, "As": -0.45, "Au": -0.1, "In": -0.29}, "cells": [{"contact_face": "(011)", "contact_strains_percent": [3.0, -3.0], "area_angstrom2": 112.5, "formula": "As56Au54Ga63In19", "electron_barrier_eV": 0.8, "hole_barrier_eV": 0.42, "interface_energy_J_per_m2": 0.54, "k_mesh": [4, 2, 1], "largest_force_eV_per_angstrom": 0.051, "relaxation_settled": true, "thickest_mixed_layer_angstrom": 0.0, "contact_atoms": 73, "contact_atoms_over_3.6_angstrom_from_the_semiconductors": 47, "structure_from_the_learned_potential": {"lattice_angstrom": [[4.01, 8.019, 0.0], [-12.029, 4.01, 0.0], [3.718, 1.195, 37.309]], "species": ["Au", "Au", "Au", "Au", "Au", "Au", "In", "In", "In", "In", "In", "In", "Au", "In", "Au", "Au", "Au", "Au", "Au", "Au", "Au", "Ga", "Ga", "Ga", "Ga", "Ga", "Ga", "Ga", "As", "As", "As", "As", "As", "As", "As", "Ga", "Ga", "Ga", "Ga", "Ga", "Ga", "Ga", "As", "As", "As", "As", "As", "As", "As", "Ga", "Ga", "Ga", "Ga", "Ga", "Ga", "Ga", "As", "As", "As", "As", "As", "As", "As", "Ga", "Ga", "Ga", "Ga", "Ga", "Ga", "Ga", "As", "As", "As", "As", "As", "As", "As", "Ga", "Ga", "Ga", "Ga", "Ga", "Ga", "Ga", "As", "As", "As", "As", "As", "As", "As", "Ga", "Ga", "Ga", "Ga", "Ga", "Ga", "Ga", "As", "As", "As", "As", "As", "As", "As", "Ga", "Ga", "Ga", "Ga", "Ga", "Ga", "Ga", "As", "As", "As", "As", "As", "As", "As", "Ga", "Ga", "Ga", "Ga", "Ga", "Ga", "Ga", "As", "As", "As", "As", "As", "As", "As", "Ga", "Ga", "Ga", "Ga", "Ga", "Ga", "Ga", "Au", "Au", "Au", "Au", "Au", "Au", "Au", "Au", "Au", "Au", "Au", "Au", "Au", "In", "In", "In", "In", "In", "In", "Au", "Au", "Au", "Au", "Au", "Au", "Au", "Au", "Au", "Au", "Au", "Au", "Au", "Au", "Au", "Au", "Au", "Au", "In", "In", "In", "In", "In", "In", "Au", "Au", "Au", "Au", "Au", "Au", "Au", "Au", "Au"], "cartesian_positions_angstrom": [[-8.266, 10.835, -14.53], [-5.478, 6.44, -14.087], [-0.277, 1.627, -14.397], [-3.13, 2.781, -14.16], [-5.484, 9.18, -13.614], [-2.646, 5.611, -14.028], [1.892, 5.226, -13.231], [1.626, 8.332, -12.981], [-5.597, 3.871, -12.908], [-7.406, 7.673, -12.353], [-9.901, 3.858, -12.971], [-2.276, 8.107, -12.521], [-10.031, 6.608, -12.503], [-1.019, 3.77, -12.408], [-0.13, 6.361, -11.647], [-4.038, 5.958, -11.611], [-4.208, 1.885, -11.549], [-3.772, 10.312, -11.606], [-7.925, 10.33, -11.614], [-7.797, 5.172, -11.324], [-0.222, 1.233, -11.374], [1.976, 6.072, -10.097], [-5.859, 10.057, -10.092], [-2.076, 6.046, -9.979], [-2.24, 1.932, -9.939], [-5.841, 5.949, -9.882], [-10.1, 5.97, -9.986], [-6.007, 2.018, -9.795], [2.002, 4.03, -8.639], [-5.986, 8.045, -8.591], [-2.017, 3.998, -8.569], [-9.996, 3.984, -8.532], [1.972, 7.976, -8.494], [-2.028, 7.992, -8.453], [-5.972, 4.013, -8.392], [-8.023, 8.04, -7.172], [0.011, 3.994, -7.157], [-0.001, -0.004, -7.108], [-4.041, 8.026, -7.078], [-8.028, 4.038, -7.052], [-0.008, 7.982, -7.057], [-3.945, 4.003, -7.041], [0.004, 2.006, -5.694], [-0.003, 5.971, -5.674], [-8.021, 6.058, -5.685], [-8.018, 10.017, -5.694], [-4.001, 1.984, -5.657], [-4.008, 6.022, -5.658], [-4.018, 10.03, -5.664], [-6.015, 10.024, -4.253], [-10.024, 6.015, -4.253], [-6.015, 2.005, -4.253], [-6.015, 6.015, -4.253], [2.005, 6.015, -4.253], [-2.005, 2.005, -4.253], [-2.005, 6.015, -4.253], [-10.024, 4.01, -2.835], [2.005, 4.01, -2.835], [-6.015, 4.01, -2.835], [-6.015, 8.019, -2.835], [2.005, 8.019, -2.835], [-2.005, 4.01, -2.835], [-2.005, 8.019, -2.835], [-4.01, 8.019, -1.418], [-8.019, 4.01, -1.418], [0.0, 8.019, -1.418], [-4.01, 4.01, -1.418], [-8.019, 8.019, -1.418], [0.0, 0.0, -1.418], [0.0, 4.01, -1.418], [-4.01, 10.024, 0.0], [-8.019, 6.015, 0.0], [-4.01, 2.005, 0.0], [-4.01, 6.015, 0.0], [-8.019, 10.024, 0.0], [0.0, 2.005, 0.0], [0.0, 6.015, 0.0], [-2.005, 6.015, 1.418], [-6.015, 2.005, 1.418], [2.005, 6.015, 1.418], [-2.005, 2.005, 1.418], [-6.015, 6.015, 1.418], [-6.015, 10.024, 1.418], [-10.024, 6.015, 1.418], [-2.005, 8.019, 2.835], [-6.015, 4.01, 2.835], [2.005, 8.019, 2.835], [-2.005, 4.01, 2.835], [-6.015, 8.019, 2.835], [-10.024, 4.01, 2.835], [2.005, 4.01, 2.835], [0.0, 4.01, 4.253], [0.0, 8.019, 4.253], [-8.019, 8.019, 4.253], [0.0, 0.0, 4.253], [-4.01, 4.01, 4.253], [-4.01, 8.019, 4.253], [-8.019, 4.01, 4.253], [-0.0, 6.014, 5.674], [-4.021, 2.004, 5.675], [-8.018, 10.02, 5.678], [-0.009, 2.009, 5.672], [-4.012, 6.013, 5.673], [-4.005, 10.023, 5.674], [-8.013, 6.015, 5.665], [-10.02, 6.033, 7.069], [-2.02, 2.018, 7.093], [-6.007, 10.01, 7.092], [-2.006, 6.01, 7.091], [2.005, 6.019, 7.102], [-6.015, 6.011, 7.096], [-6.022, 2.009, 7.11], [-10.021, 4.024, 8.471], [-2.026, 8.006, 8.514], [2.007, 8.038, 8.511], [-6.003, 8.004, 8.53], [2.003, 4.002, 8.519], [-2.022, 4.016, 8.528], [-6.007, 4.02, 8.537], [-0.014, 8.03, 9.906], [-8.016, 8.033, 9.936], [-12.0, 4.054, 9.898], [-0.012, 3.98, 9.933], [-8.044, 4.033, 9.903], [-4.007, 7.948, 9.974], [-4.01, 4.048, 9.988], [0.02, 6.009, 11.291], [-8.018, 10.089, 11.315], [-4.049, 2.011, 11.343], [-8.017, 6.0, 11.379], [-4.056, 10.016, 11.317], [-0.038, 1.987, 11.409], [-3.998, 5.998, 11.527], [2.001, 6.134, 12.726], [-6.09, 2.018, 12.723], [-10.042, 6.293, 12.759], [-6.039, 9.85, 12.734], [-2.091, 1.89, 12.829], [-1.867, 6.005, 12.85], [-6.049, 6.106, 12.951], [-1.728, 3.906, 14.251], [-7.531, 4.136, 13.991], [2.373, 4.238, 14.298], [-1.617, 8.088, 14.214], [-6.7, 8.087, 14.371], [1.715, 7.947, 14.401], [-5.377, 2.752, 15.037], [-5.718, 10.774, 15.07], [-9.781, 5.559, 15.151], [-0.389, 6.01, 15.531], [-5.547, 5.638, 15.529], [-2.8, 2.125, 16.147], [-8.306, 10.065, 15.979], [-0.232, 0.903, 16.154], [-2.97, 5.07, 16.48], [-5.042, 8.313, 16.526], [-1.161, 8.536, 17.031], [-7.837, 4.304, 16.901], [1.35, 4.419, 16.964], [-7.971, 7.29, 16.835], [1.473, 7.379, 17.313], [-5.002, 3.43, 17.687], [-6.238, 10.998, 17.873], [-0.932, 3.119, 18.071], [-3.366, 7.084, 18.416], [-0.766, 5.97, 18.605], [-3.364, 9.905, 18.267], [-10.185, 5.852, 18.075], [-8.631, 9.606, 18.822], [-3.168, 1.629, 19.179], [-6.078, 5.869, 18.575], [-0.501, 0.457, 19.163], [-3.139, 4.49, 19.543], [-5.743, 8.548, 19.331], [0.977, 4.187, 19.98], [-1.468, 8.211, 20.314], [-8.234, 4.108, 19.88], [1.22, 7.091, 20.404], [-5.511, 3.031, 20.476], [-8.282, 7.074, 19.963], [-1.226, 2.578, 21.255], [-3.874, 6.84, 21.324], [-6.623, 10.849, 20.756], [-1.308, 5.378, 21.508], [-3.692, 9.634, 21.596], [-10.583, 5.623, 21.07], [-9.032, 9.358, 21.75], [-3.532, 1.385, 22.168], [-6.346, 5.539, 21.511], [-3.922, 4.253, 22.587], [-6.254, 8.386, 22.094], [3.585, 8.061, 22.653]]}, "structure_relaxed_in_r2scan": {"lattice_angstrom": [[4.01, 8.019, 0.0], [-12.029, 4.01, 0.0], [3.761, 1.145, 37.255]], "species": ["Au", "Au", "Au", "Au", "Au", "Au", "In", "In", "In", "In", "In", "In", "Au", "In", "Au", "Au", "Au", "Au", "Au", "Au", "Au", "Ga", "Ga", "Ga", "Ga", "Ga", "Ga", "Ga", "As", "As", "As", "As", "As", "As", "As", "Ga", "Ga", "Ga", "Ga", "Ga", "Ga", "Ga", "As", "As", "As", "As", "As", "As", "As", "Ga", "Ga", "Ga", "Ga", "Ga", "Ga", "Ga", "As", "As", "As", "As", "As", "As", "As", "Ga", "Ga", "Ga", "Ga", "Ga", "Ga", "Ga", "As", "As", "As", "As", "As", "As", "As", "Ga", "Ga", "Ga", "Ga", "Ga", "Ga", "Ga", "As", "As", "As", "As", "As", "As", "As", "Ga", "Ga", "Ga", "Ga", "Ga", "Ga", "Ga", "As", "As", "As", "As", "As", "As", "As", "Ga", "Ga", "Ga", "Ga", "Ga", "Ga", "Ga", "As", "As", "As", "As", "As", "As", "As", "Ga", "Ga", "Ga", "Ga", "Ga", "Ga", "Ga", "As", "As", "As", "As", "As", "As", "As", "Ga", "Ga", "Ga", "Ga", "Ga", "Ga", "Ga", "Au", "Au", "Au", "Au", "Au", "Au", "Au", "Au", "Au", "Au", "Au", "Au", "Au", "In", "In", "In", "In", "In", "In", "Au", "Au", "Au", "Au", "Au", "Au", "Au", "Au", "Au", "Au", "Au", "Au", "Au", "Au", "Au", "Au", "Au", "Au", "In", "In", "In", "In", "In", "In", "Au", "Au", "Au", "Au", "Au", "Au", "Au", "Au", "Au"], "cartesian_positions_angstrom": [[-8.255, 10.881, -14.497], [-5.457, 6.475, -14.079], [-0.362, 1.681, -14.473], [-3.14, 2.806, -14.146], [-5.488, 9.202, -13.617], [-2.733, 5.626, -14.104], [1.926, 5.258, -13.203], [1.621, 8.356, -13.001], [-5.602, 3.885, -12.916], [-7.388, 7.666, -12.307], [-9.951, 3.882, -12.982], [-2.228, 8.073, -12.515], [-10.05, 6.635, -12.441], [-0.996, 3.83, -12.494], [-0.09, 6.37, -11.576], [-4.018, 5.978, -11.607], [-4.194, 1.909, -11.532], [-3.782, 10.293, -11.604], [-7.928, 10.352, -11.578], [-7.822, 5.131, -11.31], [-0.233, 1.276, -11.392], [2.007, 6.059, -10.049], [-5.864, 10.064, -10.058], [-2.068, 6.052, -9.958], [-2.224, 1.922, -9.925], [-5.844, 5.928, -9.895], [-10.076, 5.954, -9.956], [-6.003, 2.007, -9.799], [2.007, 4.016, -8.609], [-5.991, 8.031, -8.597], [-2.019, 3.996, -8.566], [-10.004, 3.981, -8.502], [1.972, 7.974, -8.468], [-2.034, 7.995, -8.439], [-5.981, 4.001, -8.392], [-8.015, 8.032, -7.166], [0.008, 3.992, -7.152], [-0.006, -0.009, -7.091], [-4.049, 8.025, -7.076], [-8.026, 4.033, -7.048], [-0.014, 7.978, -7.047], [-3.955, 3.998, -7.043], [0.003, 2.007, -5.688], [-0.003, 5.968, -5.668], [-8.018, 6.054, -5.678], [-8.017, 10.01, -5.686], [-4.0, 1.983, -5.653], [-4.011, 6.019, -5.657], [-4.018, 10.03, -5.659], [-6.015, 10.024, -4.253], [-10.024, 6.015, -4.253], [-6.015, 2.005, -4.253], [-6.015, 6.015, -4.253], [2.005, 6.015, -4.253], [-2.005, 2.005, -4.253], [-2.005, 6.015, -4.253], [-10.024, 4.01, -2.835], [2.005, 4.01, -2.835], [-6.015, 4.01, -2.835], [-6.015, 8.019, -2.835], [2.005, 8.019, -2.835], [-2.005, 4.01, -2.835], [-2.005, 8.019, -2.835], [-4.01, 8.019, -1.418], [-8.019, 4.01, -1.418], [0.0, 8.019, -1.418], [-4.01, 4.01, -1.418], [-8.019, 8.019, -1.418], [0.0, 0.0, -1.418], [0.0, 4.01, -1.418], [-4.01, 10.024, 0.0], [-8.019, 6.015, 0.0], [-4.01, 2.005, 0.0], [-4.01, 6.015, 0.0], [-8.019, 10.024, 0.0], [0.0, 2.005, 0.0], [0.0, 6.015, 0.0], [-2.005, 6.015, 1.418], [-6.015, 2.005, 1.418], [2.005, 6.015, 1.418], [-2.005, 2.005, 1.418], [-6.015, 6.015, 1.418], [-6.015, 10.024, 1.418], [-10.024, 6.015, 1.418], [-2.005, 8.019, 2.835], [-6.015, 4.01, 2.835], [2.005, 8.019, 2.835], [-2.005, 4.01, 2.835], [-6.015, 8.019, 2.835], [-10.024, 4.01, 2.835], [2.005, 4.01, 2.835], [0.0, 4.01, 4.253], [0.0, 8.019, 4.253], [-8.019, 8.019, 4.253], [0.0, 0.0, 4.253], [-4.01, 4.01, 4.253], [-4.01, 8.019, 4.253], [-8.019, 4.01, 4.253], [0.004, 6.015, 5.674], [-4.021, 2.007, 5.673], [-8.022, 10.02, 5.68], [-0.007, 2.011, 5.671], [-4.01, 6.014, 5.673], [-4.008, 10.027, 5.674], [-8.01, 6.017, 5.664], [-10.017, 6.033, 7.069], [-2.02, 2.022, 7.09], [-6.009, 10.013, 7.093], [-2.002, 6.012, 7.09], [2.003, 6.021, 7.11], [-6.014, 6.011, 7.097], [-6.021, 2.013, 7.11], [-10.019, 4.027, 8.467], [-2.018, 8.013, 8.511], [2.002, 8.047, 8.506], [-5.997, 8.008, 8.526], [2.002, 4.001, 8.522], [-2.02, 4.021, 8.522], [-6.007, 4.022, 8.537], [-0.013, 8.037, 9.918], [-8.008, 8.044, 9.931], [-12.005, 4.062, 9.887], [-0.016, 3.991, 9.939], [-8.047, 4.036, 9.91], [-3.998, 7.945, 9.971], [-4.004, 4.056, 9.984], [0.024, 6.019, 11.293], [-8.017, 10.101, 11.291], [-4.055, 2.025, 11.34], [-8.022, 6.017, 11.368], [-4.047, 10.017, 11.311], [-0.047, 1.997, 11.397], [-3.986, 6.005, 11.517], [2.014, 6.104, 12.721], [-6.087, 2.062, 12.738], [-10.051, 6.297, 12.755], [-6.043, 9.846, 12.71], [-2.096, 1.875, 12.828], [-1.857, 6.013, 12.865], [-6.042, 6.138, 12.914], [-1.745, 3.913, 14.246], [-7.502, 4.132, 13.975], [2.374, 4.23, 14.321], [-1.606, 8.113, 14.21], [-6.673, 8.1, 14.356], [1.753, 7.926, 14.389], [-5.36, 2.784, 15.056], [-5.702, 10.768, 15.075], [-9.769, 5.513, 15.112], [-0.465, 6.013, 15.588], [-5.532, 5.664, 15.482], [-2.796, 2.108, 16.126], [-8.299, 10.076, 15.998], [-0.237, 0.902, 16.131], [-3.004, 4.993, 16.504], [-5.08, 8.336, 16.553], [-1.18, 8.55, 17.025], [-7.824, 4.293, 16.888], [1.355, 4.435, 16.963], [-8.033, 7.27, 16.799], [1.432, 7.376, 17.289], [-5.027, 3.361, 17.722], [-6.191, 10.992, 17.912], [-0.936, 3.137, 18.04], [-3.364, 7.081, 18.387], [-0.802, 5.96, 18.622], [-3.394, 9.887, 18.289], [-10.258, 5.837, 18.029], [-8.585, 9.59, 18.794], [-3.15, 1.646, 19.186], [-6.068, 5.895, 18.432], [-0.52, 0.439, 19.135], [-3.206, 4.488, 19.559], [-5.748, 8.514, 19.357], [0.995, 4.195, 19.968], [-1.43, 8.239, 20.322], [-8.225, 4.108, 19.859], [1.228, 7.084, 20.323], [-5.558, 3.025, 20.485], [-8.295, 7.039, 19.877], [-1.15, 2.564, 21.226], [-3.854, 6.833, 21.278], [-6.624, 10.813, 20.764], [-1.324, 5.349, 21.484], [-3.7, 9.59, 21.616], [-10.558, 5.56, 20.997], [-8.996, 9.395, 21.701], [-3.453, 1.414, 22.161], [-6.341, 5.545, 21.456], [-3.919, 4.262, 22.568], [-6.235, 8.339, 22.12], [3.571, 8.08, 22.677]]}}, {"contact_face": "(111)", "contact_strains_percent": [4.9, -5.7], "area_angstrom2": 96.5, "formula": "As43Au41Ga46In16", "electron_barrier_eV": 0.81, "hole_barrier_eV": 0.41, "interface_energy_J_per_m2": 0.47, "k_mesh": [4, 2, 1], "largest_force_eV_per_angstrom": 0.074, "relaxation_settled": true, "thickest_mixed_layer_angstrom": 0.0, "contact_atoms": 57, "contact_atoms_over_3.6_angstrom_from_the_semiconductors": 35, "structure_from_the_learned_potential": {"lattice_angstrom": [[8.019, 0.0, 0.0], [0.0, 12.029, 0.0], [-1.996, -5.428, 33.298]], "species": ["In", "In", "Au", "Au", "Au", "In", "Au", "In", "Au", "Au", "Au", "Au", "Au", "Au", "In", "In", "Ga", "Ga", "Ga", "Ga", "As", "As", "As", "As", "As", "As", "Ga", "Ga", "Ga", "Ga", "Ga", "Ga", "As", "As", "As", "As", "As", "As", "Ga", "Ga", "Ga", "Ga", "Ga", "Ga", "As", "As", "As", "As", "As", "As", "Ga", "Ga", "Ga", "Ga", "Ga", "Ga", "As", "As", "As", "As", "As", "As", "Ga", "Ga", "Ga", "Ga", "Ga", "Ga", "As", "As", "As", "As", "As", "As", "Ga", "Ga", "Ga", "Ga", "Ga", "Ga", "As", "As", "As", "As", "As", "As", "Ga", "Ga", "Ga", "Ga", "Ga", "Ga", "As", "As", "As", "As", "As", "As", "Ga", "Ga", "Ga", "Ga", "Ga", "Ga", "As", "Au", "Au", "Au", "Au", "Au", "In", "In", "Au", "Au", "Au", "In", "In", "Au", "Au", "Au", "Au", "Au", "Au", "Au", "In", "In", "Au", "Au", "Au", "Au", "In", "In", "Au", "Au", "Au", "Au", "Au", "Au", "Au", "Au", "In", "In", "Au", "Au", "Au", "Au"], "cartesian_positions_angstrom": [[5.108, 11.149, -14.035], [0.904, 4.783, -13.75], [5.99, 5.654, -13.212], [2.025, 2.358, -13.127], [2.123, 11.502, -13.061], [6.211, 8.476, -12.769], [7.49, 1.938, -11.926], [4.26, 3.732, -11.98], [2.374, 8.623, -12.344], [0.285, 6.602, -11.731], [0.106, 10.168, -11.542], [3.773, 6.374, -11.585], [4.303, 10.325, -11.467], [4.045, 1.075, -11.452], [1.623, 1.945, -10.275], [6.211, 5.975, -10.159], [5.991, 1.848, -9.968], [6.242, 10.072, -9.891], [1.934, 6.124, -9.908], [2.123, 9.979, -9.98], [1.948, 4.036, -8.624], [2.007, -0.05, -8.553], [6.001, 3.885, -8.57], [6.02, 8.057, -8.515], [6.07, 12.004, -8.428], [2.009, 8.058, -8.446], [3.969, 4.007, -7.165], [8.011, 3.992, -7.123], [4.003, 0.012, -7.096], [4.029, 8.033, -7.07], [0.059, -0.019, -7.042], [8.002, 8.023, -7.066], [4.0, 2.024, -5.693], [4.012, 5.998, -5.694], [4.009, 10.037, -5.666], [8.034, 2.008, -5.668], [8.013, 5.994, -5.682], [8.021, 10.011, -5.643], [6.015, 10.024, -4.253], [6.015, 2.005, -4.253], [6.015, 6.015, -4.253], [2.005, 10.024, -4.253], [2.005, 2.005, -4.253], [2.005, 6.015, -4.253], [6.015, 0.0, -2.835], [6.015, 4.01, -2.835], [6.015, 8.019, -2.835], [2.005, 12.029, -2.835], [2.005, 4.01, -2.835], [2.005, 8.019, -2.835], [0.0, 8.019, -1.418], [0.0, 0.0, -1.418], [0.0, 4.01, -1.418], [4.01, 8.019, -1.418], [4.01, 0.0, -1.418], [4.01, 4.01, -1.418], [0.0, 10.024, 0.0], [0.0, 2.005, 0.0], [0.0, 6.015, 0.0], [4.01, 10.024, 0.0], [4.01, 2.005, 0.0], [4.01, 6.015, 0.0], [2.005, 6.015, 1.418], [2.005, 10.024, 1.418], [2.005, 2.005, 1.418], [6.015, 6.015, 1.418], [6.015, 10.024, 1.418], [6.015, 2.005, 1.418], [2.005, 8.019, 2.835], [2.005, 12.029, 2.835], [2.005, 4.01, 2.835], [6.015, 8.019, 2.835], [6.015, 12.029, 2.835], [6.015, 4.01, 2.835], [4.01, 4.01, 4.253], [4.01, 8.019, 4.253], [4.01, 0.0, 4.253], [8.019, 4.01, 4.253], [8.019, 8.019, 4.253], [8.019, 0.0, 4.253], [4.001, 6.012, 5.641], [4.024, 10.028, 5.698], [4.023, 2.003, 5.678], [7.994, 6.015, 5.638], [8.02, 10.032, 5.691], [8.017, 1.998, 5.695], [1.982, 6.043, 7.018], [5.996, 6.013, 7.051], [2.026, 1.966, 7.1], [2.009, 10.028, 7.116], [6.007, 2.013, 7.136], [6.031, 10.043, 7.149], [1.987, 4.043, 8.41], [5.987, 7.969, 8.496], [1.957, 7.988, 8.488], [5.978, 4.06, 8.533], [2.06, 12.011, 8.592], [6.048, 0.034, 8.608], [0.029, 4.07, 9.881], [3.963, 7.878, 9.883], [3.915, 4.207, 9.902], [7.973, 7.804, 9.93], [0.059, 0.148, 10.03], [4.066, 12.019, 10.095], [7.876, 9.96, 11.19], [3.408, 2.167, 11.348], [4.361, 9.815, 11.419], [0.47, 2.177, 11.504], [0.147, 5.944, 11.601], [3.792, 6.053, 11.568], [5.912, 2.718, 12.237], [1.965, 9.292, 12.624], [4.789, 0.101, 12.833], [2.05, 4.114, 12.88], [6.511, 9.786, 13.29], [6.143, 6.998, 13.232], [1.959, 0.739, 13.373], [7.468, 4.429, 13.923], [4.629, 4.666, 13.921], [3.381, 7.432, 13.977], [7.228, 1.211, 14.232], [0.747, 10.694, 14.753], [0.504, 7.858, 14.738], [4.039, 2.126, 14.84], [5.497, 11.332, 15.412], [1.76, 5.397, 15.376], [1.237, 2.59, 15.674], [5.531, 8.542, 15.669], [2.752, 11.962, 16.142], [7.034, 6.086, 16.384], [2.767, 9.082, 16.284], [6.302, 3.299, 16.263], [7.854, 0.377, 16.923], [4.192, 6.164, 16.471], [7.683, 9.546, 17.198], [3.409, 3.616, 17.344], [1.261, 7.279, 17.812], [4.798, 1.184, 17.504], [0.661, 4.346, 17.991], [4.773, 10.429, 18.016], [6.024, 7.671, 18.603], [1.761, 1.728, 18.706], [1.771, 10.872, 18.598], [5.832, 4.887, 18.839], [3.43, 8.444, 19.371], [6.882, 2.202, 18.934]]}, "structure_relaxed_in_r2scan": {"lattice_angstrom": [[8.019, 0.0, 0.0], [0.0, 12.029, 0.0], [-2.011, -5.468, 33.333]], "species": ["In", "In", "Au", "Au", "Au", "In", "Au", "In", "Au", "Au", "Au", "Au", "Au", "Au", "In", "In", "Ga", "Ga", "Ga", "Ga", "As", "As", "As", "As", "As", "As", "Ga", "Ga", "Ga", "Ga", "Ga", "Ga", "As", "As", "As", "As", "As", "As", "Ga", "Ga", "Ga", "Ga", "Ga", "Ga", "As", "As", "As", "As", "As", "As", "Ga", "Ga", "Ga", "Ga", "Ga", "Ga", "As", "As", "As", "As", "As", "As", "Ga", "Ga", "Ga", "Ga", "Ga", "Ga", "As", "As", "As", "As", "As", "As", "Ga", "Ga", "Ga", "Ga", "Ga", "Ga", "As", "As", "As", "As", "As", "As", "Ga", "Ga", "Ga", "Ga", "Ga", "Ga", "As", "As", "As", "As", "As", "As", "Ga", "Ga", "Ga", "Ga", "Ga", "Ga", "As", "Au", "Au", "Au", "Au", "Au", "In", "In", "Au", "Au", "Au", "In", "In", "Au", "Au", "Au", "Au", "Au", "Au", "Au", "In", "In", "Au", "Au", "Au", "Au", "In", "In", "Au", "Au", "Au", "Au", "Au", "Au", "Au", "Au", "In", "In", "Au", "Au", "Au", "Au"], "cartesian_positions_angstrom": [[5.226, 11.387, -13.748], [0.971, 4.706, -13.787], [5.975, 5.679, -13.556], [2.142, 2.255, -13.122], [2.055, 11.359, -13.189], [6.036, 8.401, -12.668], [7.621, 1.904, -11.895], [4.365, 3.833, -11.93], [2.323, 8.563, -12.323], [0.149, 6.461, -11.804], [0.031, 10.12, -11.593], [3.925, 6.473, -11.589], [4.131, 10.399, -11.4], [4.244, 1.16, -11.446], [1.792, 1.943, -10.275], [6.218, 5.992, -10.049], [6.158, 1.888, -9.917], [6.177, 10.098, -9.933], [1.917, 6.12, -10.048], [1.974, 9.968, -9.97], [1.973, 4.064, -8.642], [1.996, -0.056, -8.537], [6.022, 3.89, -8.504], [5.995, 8.106, -8.489], [6.075, 12.008, -8.42], [1.979, 8.02, -8.49], [3.958, 4.007, -7.158], [8.053, 3.999, -7.118], [3.999, 0.007, -7.104], [3.99, 8.031, -7.084], [0.056, -0.012, -7.032], [8.0, 8.021, -7.075], [3.998, 2.018, -5.69], [4.006, 6.002, -5.694], [4.004, 10.036, -5.667], [8.038, 2.014, -5.662], [8.016, 6.001, -5.679], [8.023, 10.01, -5.642], [6.015, 10.024, -4.253], [6.015, 2.005, -4.253], [6.015, 6.015, -4.253], [2.005, 10.024, -4.253], [2.005, 2.005, -4.253], [2.005, 6.015, -4.253], [6.015, 0.0, -2.835], [6.015, 4.01, -2.835], [6.015, 8.019, -2.835], [2.005, 12.029, -2.835], [2.005, 4.01, -2.835], [2.005, 8.019, -2.835], [0.0, 8.019, -1.418], [0.0, 0.0, -1.418], [0.0, 4.01, -1.418], [4.01, 8.019, -1.418], [4.01, 0.0, -1.418], [4.01, 4.01, -1.418], [0.0, 10.024, 0.0], [0.0, 2.005, 0.0], [0.0, 6.015, 0.0], [4.01, 10.024, 0.0], [4.01, 2.005, 0.0], [4.01, 6.015, 0.0], [2.005, 6.015, 1.418], [2.005, 10.024, 1.418], [2.005, 2.005, 1.418], [6.015, 6.015, 1.418], [6.015, 10.024, 1.418], [6.015, 2.005, 1.418], [2.005, 8.019, 2.835], [2.005, 12.029, 2.835], [2.005, 4.01, 2.835], [6.015, 8.019, 2.835], [6.015, 12.029, 2.835], [6.015, 4.01, 2.835], [4.01, 4.01, 4.253], [4.01, 8.019, 4.253], [4.01, 0.0, 4.253], [8.019, 4.01, 4.253], [8.019, 8.019, 4.253], [8.019, 0.0, 4.253], [4.014, 6.011, 5.638], [4.039, 10.032, 5.692], [4.036, 2.009, 5.683], [7.996, 6.016, 5.636], [8.028, 10.034, 5.694], [8.024, 2.001, 5.694], [1.993, 6.028, 7.001], [6.006, 5.987, 7.064], [2.033, 1.993, 7.096], [2.027, 10.045, 7.105], [6.024, 2.037, 7.148], [6.038, 10.043, 7.153], [1.982, 4.052, 8.412], [6.002, 7.964, 8.492], [1.974, 7.993, 8.441], [6.026, 4.058, 8.583], [2.085, 12.039, 8.571], [6.07, 0.044, 8.601], [0.089, 4.089, 9.987], [3.958, 7.762, 9.851], [3.922, 4.22, 9.887], [8.015, 7.793, 9.897], [0.094, 0.149, 10.02], [4.073, 12.135, 10.061], [7.992, 9.947, 11.139], [3.474, 2.263, 11.417], [4.407, 9.809, 11.264], [0.539, 2.115, 11.545], [0.292, 6.015, 11.64], [3.673, 6.018, 11.6], [6.03, 2.777, 12.404], [2.091, 9.116, 12.483], [4.796, 0.149, 12.656], [2.002, 4.05, 13.003], [6.576, 9.772, 13.203], [5.924, 7.053, 13.018], [2.11, 0.585, 13.443], [7.453, 4.751, 14.011], [4.631, 4.657, 13.964], [3.276, 7.259, 14.123], [7.356, 0.612, 13.779], [0.963, 10.334, 14.764], [0.445, 7.552, 14.225], [3.317, 2.482, 15.134], [5.354, 11.369, 15.224], [1.874, 5.19, 15.596], [0.468, 2.528, 15.502], [5.546, 8.577, 15.53], [2.672, 11.959, 16.208], [7.167, 6.369, 16.469], [2.813, 8.973, 16.373], [5.978, 3.617, 16.232], [7.752, 0.152, 16.75], [4.286, 6.214, 16.633], [7.723, 9.356, 17.195], [3.338, 3.628, 17.872], [1.412, 7.186, 17.948], [4.9, 1.278, 17.22], [0.526, 4.191, 17.853], [4.917, 10.458, 17.822], [6.022, 7.627, 18.703], [1.566, 1.631, 18.611], [1.682, 10.846, 18.67], [5.739, 4.808, 18.883], [3.515, 8.68, 19.389], [6.805, 2.096, 18.978]]}}, {"contact_face": "(010)", "contact_strains_percent": [6.1, -6.8], "area_angstrom2": 96.5, "formula": "As42Au60Ga47In21", "electron_barrier_eV": 0.83, "hole_barrier_eV": 0.4, "interface_energy_J_per_m2": 0.44, "k_mesh": [4, 4, 1], "largest_force_eV_per_angstrom": 0.055, "relaxation_settled": true, "thickest_mixed_layer_angstrom": 0.0, "contact_atoms": 81, "contact_atoms_over_3.6_angstrom_from_the_semiconductors": 59, "structure_from_the_learned_potential": {"lattice_angstrom": [[4.01, 8.019, 0.0], [-8.019, 8.019, 0.0], [2.733, -3.88, 38.024]], "species": ["Au", "Au", "Au", "Au", "Au", "Au", "Au", "Au", "In", "In", "Au", "In", "In", "Au", "Au", "Au", "Au", "Au", "Au", "Au", "Au", "Ga", "In", "Ga", "Ga", "Ga", "Ga", "As", "As", "As", "As", "As", "As", "Ga", "Ga", "Ga", "Ga", "Ga", "Ga", "As", "As", "As", "As", "As", "As", "Ga", "Ga", "Ga", "Ga", "Ga", "Ga", "As", "As", "As", "As", "As", "As", "Ga", "Ga", "Ga", "Ga", "Ga", "Ga", "As", "As", "As", "As", "As", "As", "Ga", "Ga", "Ga", "Ga", "Ga", "Ga", "As", "As", "As", "As", "As", "As", "Ga", "Ga", "Ga", "Ga", "Ga", "Ga", "As", "As", "As", "As", "As", "As", "Ga", "Ga", "Ga", "Ga", "Ga", "Ga", "As", "As", "As", "As", "As", "As", "Ga", "Ga", "Ga", "Ga", "Ga", "Ga", "Au", "Au", "Au", "Au", "Au", "In", "Au", "Au", "In", "In", "In", "Au", "Au", "Au", "Au", "Au", "Au", "Au", "Au", "In", "In", "In", "In", "Au", "Au", "Au", "Au", "Au", "Au", "Au", "Au", "Au", "Au", "Au", "Au", "In", "In", "In", "In", "Au", "Au", "Au", "Au", "Au", "Au", "Au", "Au", "Au", "Au", "Au", "Au", "In", "In", "In", "In", "Au", "Au", "Au", "Au"], "cartesian_positions_angstrom": [[2.153, 6.993, -15.157], [-0.402, 12.884, -14.356], [-3.771, 8.683, -14.16], [-0.118, 2.901, -14.746], [-0.565, 5.765, -14.748], [1.347, 9.683, -14.495], [-3.78, 11.684, -14.14], [-5.835, 7.104, -13.238], [1.808, 4.761, -13.333], [3.731, 8.447, -13.14], [-6.014, 10.015, -12.984], [-1.64, 7.664, -12.785], [-2.291, 3.817, -12.755], [1.256, 7.526, -12.476], [-1.786, 12.022, -12.109], [-3.906, 13.89, -11.818], [-0.381, 5.452, -11.584], [-3.8, 6.057, -11.639], [-0.058, 9.857, -11.643], [-3.733, 10.077, -11.521], [-0.096, 2.583, -11.275], [-5.856, 9.947, -10.124], [1.989, 6.0, -10.137], [-1.931, 13.952, -10.125], [1.85, 10.072, -9.946], [-2.124, 6.009, -9.8], [-1.901, 10.079, -9.867], [-6.008, 7.958, -8.667], [-6.009, 11.898, -8.571], [1.996, 8.079, -8.52], [-2.072, 3.999, -8.429], [-1.976, 12.076, -8.471], [-1.961, 8.046, -8.481], [-7.993, 8.019, -7.154], [-4.037, 8.029, -7.144], [0.014, 3.97, -7.114], [-4.027, 12.025, -7.107], [0.033, 8.012, -7.056], [-0.025, 12.055, -6.997], [0.012, 1.98, -5.684], [0.012, 5.986, -5.68], [-0.004, 10.017, -5.645], [-4.016, 6.06, -5.655], [-4.016, 10.019, -5.688], [-4.011, 14.04, -5.697], [-6.015, 6.015, -4.253], [-6.015, 10.024, -4.253], [2.005, 6.015, -4.253], [-2.005, 2.005, -4.253], [-2.005, 6.015, -4.253], [-2.005, 10.024, -4.253], [-6.015, 8.019, -2.835], [2.005, 4.01, -2.835], [2.005, 8.019, -2.835], [-2.005, 4.01, -2.835], [-2.005, 8.019, -2.835], [-2.005, 12.029, -2.835], [-4.01, 4.01, -1.418], [-4.01, 8.019, -1.418], [-4.01, 12.029, -1.418], [0.0, 0.0, -1.418], [0.0, 4.01, -1.418], [0.0, 8.019, -1.418], [-4.01, 6.015, 0.0], [-4.01, 10.024, 0.0], [-4.01, 14.034, 0.0], [0.0, 2.005, 0.0], [0.0, 6.015, 0.0], [0.0, 10.024, 0.0], [-2.005, 2.005, 1.418], [-2.005, 6.015, 1.418], [-2.005, 10.024, 1.418], [-6.015, 6.015, 1.418], [-6.015, 10.024, 1.418], [2.005, 6.015, 1.418], [-2.005, 4.01, 2.835], [-2.005, 8.019, 2.835], [-2.005, 12.029, 2.835], [-6.015, 8.019, 2.835], [2.005, 4.01, 2.835], [2.005, 8.019, 2.835], [0.0, 0.0, 4.253], [0.0, 4.01, 4.253], [0.0, 8.019, 4.253], [-4.01, 4.01, 4.253], [-4.01, 8.019, 4.253], [-4.01, 12.029, 4.253], [0.002, 1.999, 5.668], [0.008, 6.023, 5.685], [0.026, 10.016, 5.673], [-4.025, 6.012, 5.667], [-4.028, 10.032, 5.677], [-4.024, 14.032, 5.679], [-1.998, 10.042, 7.049], [-2.021, 13.996, 7.089], [-6.04, 10.036, 7.108], [-2.018, 6.041, 7.074], [2.007, 6.042, 7.132], [2.037, 9.986, 7.112], [-5.995, 7.985, 8.494], [1.96, 4.03, 8.554], [-1.994, 8.071, 8.477], [-2.022, 4.009, 8.462], [-2.025, 11.987, 8.535], [2.058, 8.025, 8.638], [-4.042, 11.915, 9.984], [-3.982, 7.973, 9.91], [-3.886, 15.737, 10.014], [-0.088, 4.323, 9.898], [-3.99, 3.97, 9.923], [-0.038, 8.214, 9.968], [-4.828, 9.904, 11.325], [-3.5, 6.026, 11.431], [-3.722, 13.767, 11.61], [-0.543, 6.241, 11.462], [0.09, 10.125, 11.59], [-0.057, 2.973, 12.245], [-7.165, 8.393, 12.363], [2.512, 3.997, 12.98], [-1.491, 12.52, 12.704], [-3.135, 8.428, 12.931], [1.957, 6.74, 12.665], [-2.719, 4.018, 13.264], [-0.505, 8.115, 13.517], [-3.062, 10.898, 14.304], [-5.31, 7.024, 14.09], [-5.93, 9.75, 14.508], [2.14, 9.316, 13.639], [-0.323, 5.231, 14.123], [-3.788, 13.76, 14.551], [-2.734, 5.956, 15.447], [-0.255, 10.19, 15.321], [-5.97, 12.249, 15.832], [-7.99, 8.269, 15.742], [1.406, 7.012, 15.535], [-0.766, 2.93, 15.626], [-1.291, 12.675, 15.771], [-3.559, 8.586, 15.848], [-0.279, 5.234, 17.178], [1.698, 9.212, 17.278], [-3.436, 11.133, 17.157], [-5.615, 7.109, 17.143], [-0.989, 7.984, 16.965], [-2.923, 3.95, 17.44], [-4.13, 13.86, 17.369], [-6.043, 9.865, 17.4], [1.146, 7.004, 18.976], [-0.524, 2.998, 18.968], [-1.357, 12.63, 18.621], [-3.21, 8.649, 18.639], [-2.227, 6.111, 19.126], [-0.463, 9.982, 19.04], [-6.011, 12.369, 18.914], [-8.108, 8.27, 18.877], [-0.968, 7.965, 20.931], [-2.742, 3.679, 20.586], [-3.77, 13.776, 20.21], [-5.956, 9.803, 20.231], [-0.098, 5.304, 20.994], [1.76, 8.901, 20.883], [-3.25, 11.031, 20.02], [-5.162, 7.051, 19.943], [-2.835, 6.052, 22.111], [-0.367, 10.191, 22.523], [-5.657, 12.321, 21.812], [-7.669, 8.026, 21.8], [1.328, 6.31, 23.58], [-0.285, 2.767, 22.064], [-1.261, 12.725, 21.555], [-3.642, 8.691, 21.646]]}, "structure_relaxed_in_r2scan": {"lattice_angstrom": [[4.01, 8.019, 0.0], [-8.019, 8.019, 0.0], [2.73, -3.84, 37.936]], "species": ["Au", "Au", "Au", "Au", "Au", "Au", "Au", "Au", "In", "In", "Au", "In", "In", "Au", "Au", "Au", "Au", "Au", "Au", "Au", "Au", "Ga", "In", "Ga", "Ga", "Ga", "Ga", "As", "As", "As", "As", "As", "As", "Ga", "Ga", "Ga", "Ga", "Ga", "Ga", "As", "As", "As", "As", "As", "As", "Ga", "Ga", "Ga", "Ga", "Ga", "Ga", "As", "As", "As", "As", "As", "As", "Ga", "Ga", "Ga", "Ga", "Ga", "Ga", "As", "As", "As", "As", "As", "As", "Ga", "Ga", "Ga", "Ga", "Ga", "Ga", "As", "As", "As", "As", "As", "As", "Ga", "Ga", "Ga", "Ga", "Ga", "Ga", "As", "As", "As", "As", "As", "As", "Ga", "Ga", "Ga", "Ga", "Ga", "Ga", "As", "As", "As", "As", "As", "As", "Ga", "Ga", "Ga", "Ga", "Ga", "Ga", "Au", "Au", "Au", "Au", "Au", "In", "Au", "Au", "In", "In", "In", "Au", "Au", "Au", "Au", "Au", "Au", "Au", "Au", "In", "In", "In", "In", "Au", "Au", "Au", "Au", "Au", "Au", "Au", "Au", "Au", "Au", "Au", "Au", "In", "In", "In", "In", "Au", "Au", "Au", "Au", "Au", "Au", "Au", "Au", "Au", "Au", "Au", "Au", "In", "In", "In", "In", "Au", "Au", "Au", "Au"], "cartesian_positions_angstrom": [[2.207, 6.946, -15.087], [-0.4, 12.872, -14.294], [-3.775, 8.697, -14.156], [-0.102, 2.84, -14.792], [-0.533, 5.688, -14.756], [1.365, 9.666, -14.529], [-3.803, 11.687, -14.124], [-5.829, 7.098, -13.247], [1.776, 4.724, -13.274], [3.732, 8.415, -13.082], [-6.024, 9.984, -12.974], [-1.673, 7.67, -12.778], [-2.246, 3.798, -12.781], [1.194, 7.56, -12.517], [-1.806, 11.995, -12.091], [-3.89, 13.867, -11.799], [-0.39, 5.468, -11.586], [-3.812, 5.998, -11.594], [-0.046, 9.874, -11.598], [-3.75, 10.088, -11.501], [-0.099, 2.574, -11.27], [-5.851, 9.968, -10.109], [1.982, 6.028, -10.145], [-1.918, 13.976, -10.085], [1.849, 10.102, -9.926], [-2.114, 6.017, -9.781], [-1.911, 10.11, -9.857], [-6.013, 7.983, -8.644], [-6.008, 11.924, -8.565], [2.002, 8.099, -8.517], [-2.079, 4.017, -8.404], [-1.982, 12.092, -8.45], [-1.958, 8.067, -8.482], [-7.991, 8.032, -7.148], [-4.035, 8.041, -7.147], [0.018, 3.981, -7.116], [-4.031, 12.04, -7.1], [0.032, 8.018, -7.061], [-0.038, 12.064, -6.985], [0.009, 1.992, -5.68], [0.01, 5.992, -5.68], [-0.004, 10.02, -5.642], [-4.013, 6.073, -5.65], [-4.016, 10.028, -5.686], [-4.014, 14.053, -5.69], [-6.015, 6.015, -4.253], [-6.015, 10.024, -4.253], [2.005, 6.015, -4.253], [-2.005, 2.005, -4.253], [-2.005, 6.015, -4.253], [-2.005, 10.024, -4.253], [-6.015, 8.019, -2.835], [2.005, 4.01, -2.835], [2.005, 8.019, -2.835], [-2.005, 4.01, -2.835], [-2.005, 8.019, -2.835], [-2.005, 12.029, -2.835], [-4.01, 4.01, -1.418], [-4.01, 8.019, -1.418], [-4.01, 12.029, -1.418], [0.0, 0.0, -1.418], [0.0, 4.01, -1.418], [0.0, 8.019, -1.418], [-4.01, 6.015, 0.0], [-4.01, 10.024, 0.0], [-4.01, 14.034, 0.0], [0.0, 2.005, 0.0], [0.0, 6.015, 0.0], [0.0, 10.024, 0.0], [-2.005, 2.005, 1.418], [-2.005, 6.015, 1.418], [-2.005, 10.024, 1.418], [-6.015, 6.015, 1.418], [-6.015, 10.024, 1.418], [2.005, 6.015, 1.418], [-2.005, 4.01, 2.835], [-2.005, 8.019, 2.835], [-2.005, 12.029, 2.835], [-6.015, 8.019, 2.835], [2.005, 4.01, 2.835], [2.005, 8.019, 2.835], [0.0, 0.0, 4.253], [0.0, 4.01, 4.253], [0.0, 8.019, 4.253], [-4.01, 4.01, 4.253], [-4.01, 8.019, 4.253], [-4.01, 12.029, 4.253], [0.011, 1.998, 5.667], [0.011, 6.021, 5.688], [0.033, 10.016, 5.668], [-4.016, 6.01, 5.67], [-4.022, 10.032, 5.671], [-4.021, 14.033, 5.678], [-1.992, 10.042, 7.04], [-2.016, 13.991, 7.087], [-6.028, 10.034, 7.108], [-2.011, 6.039, 7.085], [2.013, 6.046, 7.136], [2.044, 9.986, 7.106], [-5.985, 7.984, 8.486], [1.979, 4.023, 8.544], [-1.993, 8.075, 8.47], [-2.009, 4.004, 8.463], [-2.016, 11.983, 8.524], [2.069, 8.034, 8.633], [-4.022, 11.896, 9.979], [-3.974, 7.966, 9.915], [-3.876, 15.758, 10.01], [-0.06, 4.3, 9.906], [-3.98, 3.937, 9.921], [-0.032, 8.19, 9.954], [-4.783, 9.89, 11.362], [-3.483, 6.011, 11.43], [-3.758, 13.762, 11.599], [-0.508, 6.22, 11.446], [0.072, 10.104, 11.592], [-0.044, 2.967, 12.282], [-7.183, 8.385, 12.374], [2.551, 3.991, 13.017], [-1.504, 12.528, 12.664], [-3.061, 8.448, 12.934], [1.954, 6.733, 12.714], [-2.728, 4.024, 13.302], [-0.469, 8.098, 13.553], [-3.022, 10.93, 14.339], [-5.298, 7.055, 14.066], [-6.004, 9.773, 14.521], [2.11, 9.339, 13.646], [-0.307, 5.224, 14.112], [-3.795, 13.803, 14.541], [-2.731, 6.002, 15.448], [-0.276, 10.221, 15.325], [-5.993, 12.234, 15.849], [-8.007, 8.275, 15.801], [1.448, 6.993, 15.575], [-0.763, 2.928, 15.648], [-1.282, 12.736, 15.741], [-3.636, 8.621, 15.818], [-0.311, 5.272, 17.172], [1.629, 9.207, 17.282], [-3.492, 11.126, 17.182], [-5.664, 7.132, 17.18], [-1.028, 8.002, 16.893], [-2.927, 3.95, 17.407], [-4.163, 13.846, 17.338], [-6.136, 9.868, 17.436], [1.099, 7.01, 18.979], [-0.517, 2.959, 18.886], [-1.372, 12.667, 18.548], [-3.219, 8.648, 18.594], [-2.264, 6.124, 19.091], [-0.508, 10.009, 19.01], [-6.049, 12.391, 18.899], [-8.213, 8.223, 18.88], [-0.918, 7.941, 20.903], [-2.676, 3.685, 20.523], [-3.768, 13.745, 20.181], [-5.959, 9.833, 20.233], [-0.121, 5.274, 20.945], [1.768, 8.927, 20.869], [-3.187, 11.014, 19.998], [-5.187, 7.068, 19.953], [-2.873, 6.056, 22.047], [-0.337, 10.198, 22.42], [-5.656, 12.328, 21.78], [-7.692, 8.028, 21.722], [1.343, 6.317, 23.543], [-0.262, 2.762, 22.057], [-1.229, 12.678, 21.436], [-3.591, 8.705, 21.572]]}}], "notes_on_the_results": {"notes": ["the search could add or remove atoms at the chemical potentials given, as if from a reservoir, and the interface energy includes what that gained; had the two crystals been their only source, with pure elements left over, the same cells would give 0.69 J/m², or less if those elements reacted in turn", "the calculated gap is 0.2 to 0.4 eV narrower than the measured one"]}, "run_times": ["structure search with the learned potential PET-MAD, 3 runs (146 to 192 atoms): 769 to 903 s each on 16 vCPUs (AMD EPYC).", "r²SCAN relaxation in our DFT code (192 atoms): 183 s on 60 vCPUs (AMD EPYC).", "r²SCAN single point in our DFT code (192 atoms): 518 s on 60 vCPUs (AMD EPYC).", "r²SCAN relaxation in our DFT code, 2 runs (146 to 170 atoms): 461 to 542 s each on 16 vCPUs (AMD EPYC, Intel Xeon).", "r²SCAN single point in our DFT code (146 atoms): 242 s on 16 vCPUs (AMD EPYC).", "r²SCAN single point in our DFT code (170 atoms): 258 s on 60 vCPUs (AMD EPYC)."]}